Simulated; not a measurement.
{"formula": "Na2CaPuO4", "space_group": "P2/m", "property": "relaxed structure and formation energy", "method": {"name": "r²SCAN+U (U = 1 eV on Pu)", "program": "dft", "known_error": "On 18 oxides and halides of Np and Pu in our tests, each left out of the fit of its elements' energies, it missed measured formation enthalpies by 0.04 eV per atom on average, but, partly against estimated enthalpies, it put some halides 0.05 to 0.27 too low."}, "notes": ["A learned potential took the relaxation's first steps, and DFT finished it. No distortion of lower symmetry was looked for, except any that an order of spins or orbitals brings, so the crystal may be unstable against one.", "The values with spin–orbit coupling rest on a further run, with no atom moved and the spins started along c. All the others leave it out.", "The hull is built from a list of measured and predicted phases of these elements, in the same method. Most of those were relaxed by a learned potential and then loosely by DFT, which in a few left the potential's cell as it was.", "The energies of the metals with a U, and of O₂, F₂ and Cl₂, each have a shift that is fitted to measured formation enthalpies.", "The density takes Pu's mass number as 244.", "A label such as Na1 counts that element's sites, in the structure's order.", "The formation energy is relative to bcc Na, fcc Ca, Pu's fitted energy and O₂'s fitted energy.", "Our list of phases has no other structure of this formula, so none was compared.", "The moments on plutonium are the spins alone, without the orbital moment, which opposes the spin and is usually as large or larger. The real moments on plutonium, and their order, may be quite different, or they may vanish.", "Plutonium has no stable isotope, so this crystal is radioactive.", "Its gap is called direct or indirect in the zone of the magnetic cell, which is twice as large as the crystal's primitive cell and folds its bands.", "The formation energy isn't corrected for spin–orbit coupling.", "In our tests on NpO₂ and PuO₂, the gap in r²SCAN+U was 0.9 to 1.4 eV too narrow (against the measured gaps in McCleskey et al., J. Appl. Phys. 113, 013515, 2013).", "With spin–orbit coupling a gap in r²SCAN+U is usually too narrow, so it needn't be nearer the real one than the gap without.", "r²SCAN+U can choose the wrong magnetic order, or give one to a crystal that really has none."], "caution": "Some of these results are doubtful; see the notes after them.", "structure": {"cell": {"a": 5.803, "b": 3.47, "c": 5.897, "beta": 109.15}, "sites": [["Na", "1a", 0, 0, 0], ["Na", "1f", 0, 0.5, 0.5], ["Ca", "1e", 0.5, 0.5, 0], ["Pu", "1g", 0.5, 0, 0.5], ["O", "2m", 0.2874, 0, 0.7425], ["O", "2n", 0.2816, 0.5, 0.2734]], "relaxed_in": "r²SCAN+U (U = 1 eV on Pu)", "before_relaxation": {"source": "a calculated one from the Alexandria database", "space_group": "P2/m", "cell": {"a": 5.892, "b": 3.473, "c": 5.935, "beta": 109.25}, "sites": [["Na", "1a", 0, 0, 0], ["Na", "1f", 0, 0.5, 0.5], ["Ca", "1e", 0.5, 0.5, 0], ["Pu", "1g", 0.5, 0, 0.5], ["O", "2m", 0.2906, 0, 0.7393], ["O", "2n", 0.2831, 0.5, 0.2739]]}}, "values": {"formation_energy_eV_per_atom": -2.794, "energy_above_hull_meV_per_atom": 4, "band_gap_eV": 2.04, "gap_is_direct": false, "least_direct_gap_eV": 2.13, "density_g_per_cm3": 5.83, "volume_Å3_per_atom": 14.02, "magnetic_order": "antiferromagnetic", "kind_of_order_is_decided_in_this_method": true, "net_moment_μB_per_formula_unit": 0.0, "band_gap_with_spin_orbit_eV": 1.85, "dimensions_of_bonding": 3, "is_polar": false, "nearest_neighbours_Å": {"Pu–O": 2.17, "Ca–O": 2.36, "Na–O": 2.43}, "neighbours": {"Na1": "6 O (4 at 2.56 and 2 at 2.60 Å) [NaO₆ octahedron, angles 85 to 95°]", "Na2": "6 O (2 at 2.43 and 4 at 2.50 Å) [NaO₆ octahedron, angles 83 to 97°]", "Ca": "6 O (2 at 2.36 and 4 at 2.37 Å) [CaO₆ octahedron, angles 81 to 99°]", "Pu": "6 O (2 at 2.17 and 4 at 2.30 Å) [PuO₆ octahedron, angles 82 to 98°]", "O1": "1 Pu at 2.17 Å, 2 Ca at 2.37 Å and 3 Na (2 at 2.50 and 1 at 2.60 Å)", "O2": "2 Pu at 2.30 Å, 1 Ca at 2.36 Å and 3 Na (1 at 2.43 and 2 at 2.56 Å)"}, "shortest_distances_of_other_pairs_Å": {"Na–Ca": 3.38, "Na–Pu": 3.38, "Na–Na": 3.42, "Ca–Pu": 3.42, "Ca–Ca": 3.47, "Pu–Pu": 3.47}, "lowest_mixture_of_other_formulas": [{"formula": "Na2PuO3", "space_group": "C2/c", "share_of_atoms": 0.75, "formation_energy_eV_per_atom": -2.634, "structure_is_by_analogy": true}, {"formula": "CaO", "space_group": "Fm-3m", "share_of_atoms": 0.25, "formation_energy_eV_per_atom": -3.293, "structure_is_from": "the Materials Project"}], "energy_above_that_mixture_meV_per_atom": 4}, "notes_on_the_results": {"notes": ["Through its 6 O, Na1 shares edges with 6 Na, 4 Ca and 2 Pu, and corners with 6 Pu. Through its 6 O, Na2 shares edges with 6 Na, 2 Ca and 4 Pu, and corners with 6 Ca. Through its 6 O, Ca shares edges with 6 Na, 2 Ca and 4 Pu, and corners with 6 Na. Through its 6 O, Pu shares edges with 6 Na, 4 Ca and 2 Pu, and corners with 6 Na.", "Occupations of the f shells' natural orbitals, out of 1 for each spin, with U = 1 eV on Pu: Pu, majority 0.99 × 3, 0.98, 0.21, 0.14 × 2 and minority 0.14, 0.11, 0.10, 0.05, 0.04 × 2, 0.00. These 5f orbitals are found without spin–orbit coupling, which would mix them, so the real states are combinations of them.", "The electrons with a U may settle in several states, and this is the lowest that a search found in this cell."]}, "run_times": {"relaxation_and_ground_state": ["The learned potential PET-OMat, first guess at the structure, which DFT may not use (8 atoms): 8 s on 4 vCPUs (Intel Xeon).", "r²SCAN+U single point, 15 runs (spin-polarised): from 19 s (8 atoms, 80 k-points, light settings) to 40 s (16 atoms, 40 k-points, light settings) on 4 vCPUs (Intel Xeon), summing to 6.1 min.", "r²SCAN+U single point, 4 runs (spin-polarised): from 17 s (32 atoms, 20 k-points, light settings) to 28 s (8 atoms, 384 k-points) on 16 vCPUs, summing to 86 s.", "r²SCAN+U search for the lowest filling of the orbitals, 2 runs (spin-polarised, light settings): 13 s (8 atoms, 30 k-points) and 20 s (16 atoms, 16 k-points) on 4 vCPUs (Intel Xeon).", "r²SCAN+U relaxation, 2 runs (spin-polarised): 27 s (8 atoms, 80 k-points, 7 steps) and 61 s (16 atoms, 192 k-points, 6 steps) on 16 vCPUs.", "r²SCAN+U single point with band energies, 2 runs (16 atoms, 192 k-points, spin-polarised): 20 s (bands at 10 k-points) and 30 s (bands at 69 k-points) on 16 vCPUs (Intel Xeon).", "r²SCAN+U single point with band energies (16 atoms, 3×3×3 k-mesh, bands at 11 k-points, spin-polarised): 43 s on 4 vCPUs (Intel Xeon).", "r²SCAN+U+SOC single point with band energies, 2 runs (16 atoms, 3×3×3 k-mesh): 78 s (bands at 11 k-points) and 7.4 min (with a search for the band edges over many further k-points) on 16 vCPUs (Intel Xeon).", "Together these used 3.8 vCPU-hours."]}}